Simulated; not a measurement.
{"formula": "Mg3Sb2", "space_group": "P-3m1", "property": "surface energy and band edges", "of": {"face": "(0 0 0 1)", "termination": "half a plane of Mg, with Sb at 1.64 Å beneath it as cut"}, "method": {"name": "r²SCAN+rVV10 on a slab, with HSE06 for the band edges that are marked so", "program": "dft", "known_error": "In our tests on ten faces, ionisation energies were on average 0.4 eV off in HSE06 and 0.8 in r²SCAN, and up to 1.1 and 1.7 too low (MgO), and seven faces' affinities 0.3 and 0.4 eV off on average, and up to 0.9 and 1.2; the surface energy is untested."}, "notes": ["The cut leaves half of one plane on each side, and a face that ends in a whole plane can have very different values.", "The cut breaks 16.7 Mg–Sb (3.10 Å) bonds per nm², for the two new faces together.", "The slab is bare and stoichiometric. A learned potential (PET-OMat) chose its cut and starting positions, from which r²SCAN+rVV10 relaxed it, with its middle held. A reconstruction may have been missed.", "The remaining notes are on the crystal's structure and ground state.", "A real form can lie above another if it is made at high pressure or temperature. DFT can also misrank two forms, as r²SCAN puts rutile above anatase, and hcp Co above bcc.", "Without spin–orbit coupling, a narrow gap in r²SCAN+rVV10 of a compound of Sb, Te, Hg or Tl can be too wide as well as too narrow.", "With spin–orbit coupling a gap in r²SCAN+rVV10 is usually too narrow, so it needn't be nearer the real one than the gap without."], "caution": "The crystal's structure or ground state is in some doubt; see the notes after the results.", "values": {"surface_energy_J_per_m2": 0.53, "ionisation_energy_eV": 3.72, "electron_affinity_eV": 3.16, "ionisation_energy_hse06_eV": 3.79, "electron_affinity_hse06_eV": 3.17, "gap_at_face_eV": 0.56, "tensile_surface_stress_averaged_over_directions_N_per_m": -1.2, "outer_atoms_move_out_from_slab_middle_A": {"Mg": -0.9}}, "measured": ["Measured on Mg3Sb2 (P-3m1): electron affinity 3 eV.", "Measured on Mg3Sb2 (P-3m1): ionisation energy 3.8 eV (photoemission threshold)."], "structure": {"cell": {"a": 4.554, "c": 7.216}, "sites": [["Mg", "1a", 0, 0, 0], ["Mg", "2d", "1/3", "2/3", 0.3666], ["Sb", "2d", "1/3", "2/3", 0.7721]], "relaxed_in": "r²SCAN+rVV10", "starting_structure": "a measured one from the Crystallography Open Database", "slab": {"atoms": 30, "thickness_A": 21.6, "surface_cell": {"a": 4.55, "b": 7.89, "gamma": 90.0}}}, "ground_state": {"method": "r²SCAN+rVV10", "program": "dft", "energy_above_hull_meV_per_atom": 7, "magnetic_order": "none"}, "notes_on_the_results": {"notes": ["The values leave out spin–orbit coupling, which takes the crystal's gap from 0.56 to 0.44 eV, and can move both band edges.", "Another cut of this face gives 0.7 J/m².", "The remaining notes are on the crystal's structure and ground state.", "The crystal lies 7 meV per atom above another structure of this formula, one from the Materials Project in space group Ia-3."]}, "run_times": {"this_property": ["The learned potential PET-OMat, first guess at the structure, which DFT may not use (5 atoms): 13 s on 4 vCPUs (AMD EPYC).", "The learned potential PET-OMat, screening and relaxations of candidate slabs, 3 runs (at most 128 atoms): from 32 s (1 face) to 3.1 min (12 faces) on 16 vCPUs, summing to 4.8 min.", "r²SCAN+rVV10 relaxation in a fixed cell, 6 runs (cell with vacuum): from 8 s (15 atoms, 25 k-points, 2 steps) to 28 s (35 atoms, 15 k-points, 5 steps) on 16 vCPUs (AMD EPYC), summing to 1.9 min.", "r²SCAN+rVV10 relaxation in a fixed cell, 2 runs (cell with vacuum): 6 s (10 atoms, 25 k-points, 3 steps) and 19 s (20 atoms, 15 k-points, 5 steps) on 4 vCPUs (AMD EPYC 9R45).", "r²SCAN+rVV10 single point, 7 runs (cell with vacuum): from 9 s (25 atoms, 8 k-points) to 33 s (35 atoms, 28 k-points) on 16 vCPUs (AMD EPYC), summing to 2.5 min.", "r²SCAN+rVV10 single point, 9 runs: from 7 s (5 atoms, 280 k-points) to 33 s (20 atoms, 28 k-points, cell with vacuum) on 4 vCPUs, summing to 2.5 min.", "r²SCAN+rVV10 single point with band energies, 4 runs (cell with vacuum): from 11 s (15 atoms, 49 k-points, bands at 12 k-points) to 54 s (35 atoms, 28 k-points, bands at 29 k-points) on 16 vCPUs (AMD EPYC), summing to 2.5 min.", "r²SCAN+rVV10 single point with band energies, 2 runs (5 atoms, bands at 1 k-point): 7 s (144 k-points) and 7 s (196 k-points) on 4 vCPUs (AMD EPYC).", "HSE06 single point with band energies (5 atoms, 144 k-points, bands at 2 k-points): 11 s on 16 vCPUs (AMD EPYC).", "HSE06 single point, 4 runs (cell with vacuum): from 25 s (10 atoms, 16 k-points) to 18 min (25 atoms, 8 k-points) on 16 vCPUs (AMD EPYC), summing to 37 min.", "Together these used 13 vCPU-hours.", "These runs were for 4 cuts of its faces together."]}}